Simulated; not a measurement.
{"step": "TiCp(NH)* → TiCpN* + H*", "abbreviations": {"Cp": "cyclopentadienyl, C5H5"}, "face": "TiN(100)", "about": "Part of a network of reactions for the thermal atomic layer deposition of TiN on itself. The slab was cut from the crystal at rev-vdW-DF2's lattice (a = 4.230 Å), and is 6.4 Å thick, with its lowest 50% of atoms held and N and Ti outermost. In rev-vdW-DF2 it had the lowest surface energy of 6 endings with the film's own formula, of 6 low-index faces that aren't polar, each in its smallest cell. In rev-vdW-DF2's tests of this slab with Cl, CO and an adatom, a finer k-mesh than the energies' moved an energy of adsorption by up to 0.03 eV (1.4%), a wider cell (where the site was the same) by 0.010 eV (0.5%), and more held layers by 0.12 eV (6.2%), where the percentages are of those energies' mean size. Its low work function can bring the program's warning of density in the vacuum, but 7.5 Å more vacuum moved the energies of NH₃, NH₂ and Br by under 0.001 eV (0.1% of their binding). Vibrations are taken on a rigid slab, so by the reduced mass the stretch of a bond to one of its N, other than H's, can be a quarter or more too low.", "method": "Plane-wave PAW DFT in our DFT code. rev-vdW-DF2 made the structures and vibrations, from starts that learned potentials proposed, and r²SCAN+rVV10, optB88-vdW and RPBE are single points on those structures. optB88-vdW is close kin to rev-vdW-DF2, so their agreement shows little, and RPBE has no dispersion, so it binds large fragments too weakly. A star marks what is adsorbed. Each fragment is alone in its cell on a clean face, where a film that grows is crowded and rough. Energies are electronic, with no zero-point energy unless they say so. The slab is Ti48N48, with its lowest 48 atoms held, in a cell of 1.07 nm² by 25 Å, with a dipole correction. Its k-mesh is 2×2 shifted for structures and 3×3 for energies, which are extrapolated from a Gaussian smearing of 0.2 eV. Each energy had a search for lower electronic states. rev-vdW-DF2's also tested for a magnet, and the other methods have spin only where it found one. Wavenumbers are with the slab held still, so by the reduced mass the stretch of a bond to one of its atoms is too low, by up to about half where that atom is much the lighter. Reactants and products are each at their lowest found, and apart, from runs that aren't among those timed here. Atoms count as bonded within 1.22 times the sum of their covalent radii plus 0.1 Å, and hollows of different stacking aren't told apart.", "search": "The learned potential PET-MAD began 18 scans and 40 guesses with the bonds half made, and refined the lowest, which it also tried at 24 other places. Another learned potential climbed from 32 copies of the lowest tops. DFT tried 1 of the lowest paths, and a lower one may exist. Moves between sites and conformers are taken to be faster than the step. One calculator jumped between all these structures, which is the likely cause of any warning on its trajectory's energy.", "known_errors": ["Against 15 barriers of small molecules on Ru, Rh, Ir and NiAl, derived from measurements (three are those of functionals that match molecular beams, one of them RPBE), the mean absolute error was 0.41 eV (46% of the mean size) in rev-vdW-DF2, 0.50 (55%) in r²SCAN+rVV10, 0.35 (39%) in optB88-vdW and 0.16 (18%) in RPBE. On average rev-vdW-DF2 put the 7 from the gas 0.56 eV (77%) too low, the 5 splittings on the surface 0.29 eV (31%) too low and the 3 recombinations 0.28 eV (22%) too high. In rev-vdW-DF2, 29 differences between them of over 0.2 eV (0.87 on average) were 58% off, and 86% had the right sign. So rev-vdW-DF2 missed our pass mark (0.2 eV and 25%, with differences under 50% off and 85% right in sign). RPBE met it. Trends between faces are barely tested. No measured case had a halogen, a precursor or a large ligand, or was on Mo or a silicide.", "In all 26 whole reactions that were checked against tabulated enthalpies (of metal halides, carbonyls and RuO₄), all four methods put the way from the gaseous precursor to the film too far uphill, by a mean 1.6 to 1.9 eV a molecule (47% to 57% of the mean size). Their spread doesn't show this error, and how it's shared among the steps is unknown.", "A random 162 steps were searched again on PET-MAD alone, about three times as hard and from another seed. In rev-vdW-DF2 its top was over 0.1 eV lower (about 14% of a typical barrier) in 24, and that much higher in 11. Only 10 of the lower ones were converged saddles that lead to the products, and those were at most 0.5 eV lower.", "As a test of the program alone, VASP made r²SCAN+rVV10 single points on the same structures for 1099 steps of smaller fragments without spin. Its barriers differed from our DFT code's by a mean 0.004 eV (0.6% of their mean size), and by at most 0.03."], "outcome": "The top is a saddle that was converged on DFT's forces, with a negative curvature along its mode. DFT relaxations from its two sides gave the structures before and after it. Those could stop at 0.05 eV/Å, so either may be a shelf and no true minimum.", "top_above_the_reactants_eV": {"rev-vdW-DF2": 1.05, "r²SCAN+rVV10": 1.14, "optB88-vdW": 1.07, "RPBE": 1.19, "range": "0.14 eV, 13% of their mean size (0.09 eV without RPBE)"}, "reaction_energy_eV": {"rev-vdW-DF2": 1.05, "r²SCAN+rVV10": 0.9, "optB88-vdW": 0.93, "RPBE": 0.98, "range": "0.15 eV, 16% of their mean size (0.15 eV without RPBE)", "signs": "agree"}, "rates": {"about": "By transition-state theory, at kT/h over the highest in free energy of the top and the two sides, with no tunnelling, diffusion or count of equivalent paths. Where two fragments meet, a constant is per site, and is to be multiplied by both coverages. The adsorbate's atoms vibrate harmonically on a rigid slab, with imaginary modes and those under 50 cm⁻¹ raised to that, which understates the entropy of what is loosely bound.", "°C": [200, 300, 400], "forward": {"rev-vdW-DF2_zero_point_change_to_the_top_eV": -0.11, "rev-vdW-DF2_prefactor_over_the_top_at_300_°C_per_s": "3.1e+12", "log10_rate_constant_per_s": {"rev-vdW-DF2": [2.5, 4.2, 5.5], "r²SCAN+rVV10": [1.5, 3.4, 4.8], "optB88-vdW": [2.3, 4.1, 5.4], "RPBE": [1.0, 3.0, 4.4], "range": [1.5, 1.2, 1.1], "range_without_RPBE": [1.0, 0.8, 0.7]}}, "backward": {"rev-vdW-DF2_zero_point_change_to_the_top_eV": 0.0, "rev-vdW-DF2_prefactor_over_the_top_at_300_°C_per_s": "4.3e+12", "log10_rate_constant_per_s": {"rev-vdW-DF2": [12.6, 12.6, 12.6], "r²SCAN+rVV10": [10.0, 10.5, 10.8], "optB88-vdW": [11.2, 11.4, 11.6], "RPBE": [10.4, 10.8, 11.1], "range": [2.6, 2.1, 1.8], "range_without_RPBE": [2.6, 2.1, 1.8]}}}, "in_rev-vdW-DF2": {"apart": {"TiCp(NH)*": "Ti to 1 N and 4 Ti; N to 1 Ti", "TiCpN*": "Ti to 1 N and 4 Ti; N to 1 Ti", "H*": "H to 1 Ti"}, "along_the_path": {"before": {"eV_against_the_top_on_the_structures_mesh": -1.02, "parting_N12–H13_Å": 1.02, "bonded": "Ti to 1 N and 4 Ti; N to 1 Ti"}, "top": {"eV_against_the_top_on_the_structures_mesh": 0.0, "parting_N12–H13_Å": 1.43, "bonded": "Ti to 1 N and 4 Ti; N to 1 Ti"}, "after": {"eV_against_the_top_on_the_structures_mesh": -1.24, "parting_N12–H13_Å": 2.77, "bonded": "Ti to 1 N and 4 Ti; N to 1 Ti; H to 1 Ti"}}, "at_the_top": {"bonds_to_the_slab_Å": {"Ti1–N(s)": [2.0], "Ti1–Ti(s)": [2.82, 2.95, 3.12, 3.13], "N12–Ti(s)": [1.92]}, "own_bonds_Å": {"Ti1–C2": 2.42, "Ti1–C4": 2.44, "C2–C4": 1.43, "Ti1–C6": 2.42, "C4–C6": 1.43, "Ti1–C8": 2.4, "C6–C8": 1.42, "Ti1–C10": 2.4, "C2–C10": 1.42, "C8–C10": 1.42, "Ti1–N12": 1.8, "Ti1–H13": 1.78}, "bader_charge_e": -0.4, "bader_charges_e": {"Ti1": 1.47, "C2": -0.14, "C4": -0.24, "C6": -0.16, "C8": -0.14, "C10": -0.13, "N12": -1.15}, "work_function_eV": {"clean": 3.17, "with_it": 3.69}, "d_band_centre_of_the_bonded_atoms_when_clean_eV": 0.79, "largest_move_of_a_slab_atom_Å": 0.33, "wavenumbers_cm-1": "1228i 51 75 86 134 154 201 239 265 325 380 531 599 603 756 761 778 781 797 827 829 866 872 992 999 1040 1054 1113 1238 1341 1353 1414 1422 1601 3053 3127 3135 3144 3152", "structure_Å": "Ti1 0.00 0.00 2.02; C2 -1.57 -1.26 3.35; H3 -1.69 -2.34 3.21; C4 -2.33 -0.25 2.69; H5 -3.23 -0.42 2.09; C6 -1.87 1.02 3.17; H7 -2.26 1.99 2.87; C8 -0.86 0.78 4.12; H9 -0.28 1.54 4.65; C10 -0.67 -0.63 4.23; H11 0.07 -1.12 4.85; N12 1.79 0.16 2.03; H13 1.33 -1.18 1.90; Ti(s) -2.25 -0.34 -0.11; Ti(s) -0.51 2.24 -0.12; Ti(s) 2.06 0.53 0.16; Ti(s) 0.33 -2.07 -0.06; N(s) -0.13 0.09 0.03"}}, "run_times": ["a search for a fragment's poses with the learned potential PET-MAD (109 atoms): 591 s on 16 vCPUs (AMD EPYC).", "a search for a step's saddles with the learned potential PET-MAD (109 atoms): 1,068 s on 16 vCPUs (Intel Xeon).", "rev-vdW-DF2 search for a saddle and its ends in our DFT code, with the learned potential PET-MAD choosing the steps (109 atoms): 903 s on 16 vCPUs (Intel Xeon).", "rev-vdW-DF2 relaxation of a slab in our DFT code (96 atoms): 72 s on 16 vCPUs (Intel Xeon).", "rev-vdW-DF2 single point on a slab in our DFT code, with a search for lower electronic states, 3 runs (96 to 109 atoms): 53 to 1,173 s each on 16 vCPUs (AMD EPYC, Intel Xeon).", "r²SCAN+rVV10 single point on a slab in our DFT code, with a search for lower electronic states, 2 runs (96 to 109 atoms): 141 to 357 s each on 16 vCPUs (AMD EPYC, Intel Xeon).", "optB88-vdW single point on a slab in our DFT code, with a search for lower electronic states, 2 runs (96 to 109 atoms): 53 to 63 s each on 16 vCPUs (AMD EPYC).", "RPBE single point on a slab in our DFT code, with a search for lower electronic states, 2 runs (96 to 109 atoms): 75 to 125 s each on 16 vCPUs (AMD EPYC, Intel Xeon).", "searches for saddles and their ends with a learned potential, and not DFT (109 atoms): 13 s on one shared H100.", "rev-vdW-DF2 force constants of an adsorbate by finite differences in our DFT code, 3 runs (109 atoms): 419 to 1,008 s each on 16 vCPUs (AMD EPYC, Intel Xeon)."]}